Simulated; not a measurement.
{"step": "CH3CH* → CH3* + CH*", "face": "MnP-type RhSi(011)", "about": "Part of a network of reactions for the thermal atomic layer deposition of RhSi on itself. The slab was cut from the crystal at rev-vdW-DF2's lattice (a = 5.570, b = 3.107, c = 6.393 Å), and is 7.0 Å thick, with its lowest 50% of atoms held and Si outermost. In rev-vdW-DF2 it had the lowest surface energy of 38 endings of 9 low-index faces that aren't polar, each in its smallest cell, at chemical potentials midway between those of the film's equilibria with its two neighbouring solids. In rev-vdW-DF2's tests of this slab with Cl, CO and an adatom, a finer k-mesh than the energies' moved an energy of adsorption by up to 0.02 eV (1.2%), and more held layers by 0.05 eV (3.8%), where the percentages are of those energies' mean size. The film is taken to be this form of the crystal, though it may grow in another, or be amorphous.", "method": "Plane-wave PAW DFT in our DFT code. rev-vdW-DF2 made the structures and vibrations, from starts that learned potentials proposed, and r²SCAN+rVV10, optB88-vdW and RPBE are single points on those structures. optB88-vdW is close kin to rev-vdW-DF2, so their agreement shows little, and RPBE has no dispersion, so it binds large fragments too weakly. A star marks what is adsorbed. Each fragment is alone in its cell on a clean face, where a film that grows is crowded and rough. Energies are electronic, with no zero-point energy unless they say so. The slab is Rh48Si48, with its lowest 48 atoms held, in a cell of 1.58 nm² by 22.5 Å, with a dipole correction. Its k-mesh is 2×2 shifted for structures and 2×2 shifted for energies, which are extrapolated from a Gaussian smearing of 0.2 eV. Each energy had a search for lower electronic states. rev-vdW-DF2's also tested for a magnet, and the other methods have spin only where it found one. Wavenumbers are with the slab held still, so by the reduced mass the stretch of a bond to one of its atoms is too low, by up to about half where that atom is much the lighter. Reactants and products are each at their lowest found, and apart, from runs that aren't among those timed here. Atoms count as bonded within 1.22 times the sum of their covalent radii plus 0.1 Å, and hollows of different stacking aren't told apart.", "search": "The learned potential PET-MAD began 18 scans and 40 guesses with the bonds half made, and refined the lowest, which it also tried at 24 other places. Another learned potential climbed from 32 copies of the lowest tops. DFT tried 2 of the lowest paths, and a lower one may exist. Moves between sites and conformers are taken to be faster than the step. One calculator jumped between all these structures, which is the likely cause of any warning on its trajectory's energy.", "known_errors": ["Against 15 barriers of small molecules on Ru, Rh, Ir and NiAl, derived from measurements (three are those of functionals that match molecular beams, one of them RPBE), the mean absolute error was 0.41 eV (46% of the mean size) in rev-vdW-DF2, 0.50 (55%) in r²SCAN+rVV10, 0.35 (39%) in optB88-vdW and 0.16 (18%) in RPBE. On average rev-vdW-DF2 put the 7 from the gas 0.56 eV (77%) too low, the 5 splittings on the surface 0.29 eV (31%) too low and the 3 recombinations 0.28 eV (22%) too high. In rev-vdW-DF2, 29 differences between them of over 0.2 eV (0.87 on average) were 58% off, and 86% had the right sign. So rev-vdW-DF2 missed our pass mark (0.2 eV and 25%, with differences under 50% off and 85% right in sign). RPBE met it. Trends between faces are barely tested. No measured case had a halogen, a precursor or a large ligand, or was on Mo or a silicide.", "A random 162 steps were searched again on PET-MAD alone, about three times as hard and from another seed. In rev-vdW-DF2 its top was over 0.1 eV lower (about 14% of a typical barrier) in 24, and that much higher in 11. Only 10 of the lower ones were converged saddles that lead to the products, and those were at most 0.5 eV lower.", "As a test of the program alone, VASP made r²SCAN+rVV10 single points on the same structures for 1099 steps of smaller fragments without spin. Its barriers differed from our DFT code's by a mean 0.004 eV (0.6% of their mean size), and by at most 0.03."], "outcome": "The top is a saddle that was converged on DFT's forces, with a negative curvature along its mode. DFT relaxations from its two sides gave the structures before and after it. Those could stop at 0.05 eV/Å, so either may be a shelf and no true minimum.", "top_above_the_reactants_eV": {"rev-vdW-DF2": 2.0, "r²SCAN+rVV10": 2.05, "optB88-vdW": 2.09, "RPBE": 2.07, "range": "0.09 eV, 4% of their mean size (0.09 eV without RPBE)"}, "reaction_energy_eV": {"rev-vdW-DF2": 0.36, "r²SCAN+rVV10": 0.26, "optB88-vdW": 0.4, "RPBE": 0.3, "range": "0.14 eV, 42% of their mean size (0.14 eV without RPBE)", "signs": "agree"}, "rates": {"about": "By transition-state theory, at kT/h over the highest in free energy of the top and the two sides, with no tunnelling, diffusion or count of equivalent paths. Where two fragments meet, a constant is per site, and is to be multiplied by both coverages. The adsorbate's atoms vibrate harmonically on a rigid slab, with imaginary modes and those under 50 cm⁻¹ raised to that, which understates the entropy of what is loosely bound.", "°C": [200, 300, 400], "forward": {"rev-vdW-DF2_zero_point_change_to_the_top_eV": -0.11, "rev-vdW-DF2_prefactor_over_the_top_at_300_°C_per_s": "8.8e+12", "log10_rate_constant_per_s": {"rev-vdW-DF2": [-7.3, -3.7, -1.2], "r²SCAN+rVV10": [-7.8, -4.1, -1.5], "optB88-vdW": [-8.2, -4.5, -1.8], "RPBE": [-8.0, -4.3, -1.7], "range": [0.9, 0.8, 0.6], "range_without_RPBE": [0.9, 0.8, 0.6]}}, "backward": {"rev-vdW-DF2_zero_point_change_to_the_top_eV": 0.0, "rev-vdW-DF2_prefactor_over_the_top_at_300_°C_per_s": "1.9e+12", "log10_rate_constant_per_s": {"rev-vdW-DF2": [-5.3, -2.2, 0.0], "r²SCAN+rVV10": [-6.8, -3.5, -1.1], "optB88-vdW": [-5.8, -2.6, -0.4], "RPBE": [-6.6, -3.3, -1.0], "range": [1.5, 1.3, 1.1], "range_without_RPBE": [1.5, 1.3, 1.1]}}}, "in_rev-vdW-DF2": {"apart": {"CH3CH*": "C to 1 Rh and 1 Si", "CH3*": "C to 1 Si", "CH*": "C to 2 Rh and 2 Si"}, "along_the_path": {"before": {"eV_against_the_top_on_the_structures_mesh": -1.44, "parting_C1–C3_Å": 1.51, "bonded": "C to 1 Rh and 1 Si"}, "top": {"eV_against_the_top_on_the_structures_mesh": 0.0, "parting_C1–C3_Å": 2.0, "bonded": "C to 2 Rh and 1 Si; C to 1 Si"}, "after": {"eV_against_the_top_on_the_structures_mesh": -1.35, "parting_C1–C3_Å": 3.17, "bonded": "C to 2 Rh and 1 Si; C to 1 Si"}}, "at_the_top": {"bonds_to_the_slab_Å": {"C1–Si(s)": [1.96], "C1–Rh(s)": [2.05, 2.13], "C3–Si(s)": [2.11]}, "own_bonds_Å": {"C1–H2": 1.09, "C3–H4": 1.11, "C3–H5": 1.09, "C3–H6": 1.09}, "bader_charge_e": -0.79, "bader_charges_e": {"C1": -0.67, "H2": 0.1, "C3": -0.39, "H4": 0.07, "H5": 0.06, "H6": 0.05}, "work_function_eV": {"clean": 4.84, "with_it": 4.43}, "d_band_centre_of_the_bonded_atoms_when_clean_eV": -2.06, "largest_move_of_a_slab_atom_Å": 0.24, "wavenumbers_cm-1": "462i 139 168 217 367 389 525 612 735 814 993 1183 1369 1389 2895 3009 3068 3089", "structure_Å": "C1 0.00 0.00 0.85; H2 0.62 -0.45 1.63; C3 -1.24 0.70 2.26; H4 -2.14 1.34 2.33; H5 -1.52 -0.29 2.62; H6 -0.45 1.18 2.84; Rh(s) -0.73 -1.09 -0.73; Rh(s) 0.91 1.36 -0.51; Si(s) -1.43 1.18 0.21"}}, "run_times": ["a search for a fragment's poses with the learned potential PET-MAD (102 atoms): 133 s on 16 vCPUs (Intel Xeon).", "a search for a step's saddles with the learned potential PET-MAD (102 atoms): 1,404 s on 16 vCPUs (AMD EPYC).", "rev-vdW-DF2 search for a saddle and its ends in our DFT code, with the learned potential PET-MAD choosing the steps (102 atoms): 1,129 s on 16 vCPUs (AMD EPYC).", "rev-vdW-DF2 relaxation of a slab in our DFT code (96 atoms): 34 s on 16 vCPUs (AMD EPYC).", "rev-vdW-DF2 single point on a slab in our DFT code, with a search for lower electronic states, 3 runs (96 to 102 atoms): 20 to 315 s each on 16 vCPUs (AMD EPYC).", "r²SCAN+rVV10 single point on a slab in our DFT code, with a search for lower electronic states, 2 runs (96 to 102 atoms): 98 to 124 s each on 16 vCPUs (AMD EPYC).", "optB88-vdW single point on a slab in our DFT code, with a search for lower electronic states, 2 runs (96 to 102 atoms): 34 to 36 s each on 16 vCPUs (AMD EPYC).", "RPBE single point on a slab in our DFT code, with a search for lower electronic states, 2 runs (96 to 102 atoms): 19 to 48 s each on 16 vCPUs (AMD EPYC).", "searches for saddles and their ends with a learned potential, and not DFT (102 atoms): 27 s on one shared H100.", "rev-vdW-DF2 force constants of an adsorbate by finite differences in our DFT code (102 atoms): 716 s on 16 vCPUs (AMD EPYC)."]}